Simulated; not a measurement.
{"formula": "CoNi8", "space_group": "I4/mmm", "property": "Raman spectrum", "method": {"name": "harmonic modes at Γ, from force constants by displacements in r²SCAN", "program": "The DFT code, with our own scripts for the modes and their symmetries", "known_error": "In our tests on 8 metals, half of 23 measured Raman lines were met within 2.1%, but three were 13 to 15% off."}, "notes": ["The lines' areas aren't calculated.", "Scattering by magnons is left out.", "The k-points can move a metal's low modes far: in our tests a denser mesh raised one by half in one metal, and made a large imaginary one real in another.", "The remaining notes are on the crystal's structure and ground state.", "r²SCAN can give a metal moments that are too large, or that the real one lacks, and can choose the wrong order."], "caution": "Some of these results are doubtful; see the notes after them.", "structure": {"cell": {"a": 7.366, "c": 3.49}, "sites": [["Co", "2a", 0, 0, 0], ["Ni", "8h", 0.3349, 0.3349, 0], ["Ni", "8i", 0.3323, 0, 0]], "relaxed_in": "r²SCAN", "starting_structure": "a calculated one from the Alexandria database"}, "values": {"lines_allowed_by_symmetry": 8, "strongest_line_cm-1": null, "strongest_line_percent_of_area": null, "strongest_line_efficiency_1e-9_per_cm_per_sr": null, "total_efficiency_1e-9_per_cm_per_sr": null, "lines": [{"frequency_cm-1": 189, "symmetry": "B2g", "kinetic_energy_and_motion": "Ni 100%"}, {"frequency_cm-1": 192, "symmetry": "Eg", "kinetic_energy_and_motion": "Ni 100%"}, {"frequency_cm-1": 202, "symmetry": "B1g", "kinetic_energy_and_motion": "Ni 100%"}, {"frequency_cm-1": 260, "symmetry": "Eg", "kinetic_energy_and_motion": "Ni 100%"}, {"frequency_cm-1": 266, "symmetry": "B2g", "kinetic_energy_and_motion": "Ni 100%"}, {"frequency_cm-1": 267, "symmetry": "A1g", "kinetic_energy_and_motion": "Ni 100%"}, {"frequency_cm-1": 270, "symmetry": "B1g", "kinetic_energy_and_motion": "Ni 100%"}, {"frequency_cm-1": 278, "symmetry": "A1g", "kinetic_energy_and_motion": "Ni 100%"}], "optical_modes_by_where_symmetry_allows_them": {"Raman": "2A1g + 2B1g + 2B2g + 2Eg", "infrared": "2A2u + 4Eu", "neither Raman nor infrared": "2A2g + B1u + B2u"}}, "ground_state": {"method": "r²SCAN", "program": "dft", "energy_above_hull_meV_per_atom": 0, "magnetic_order": "ferromagnetic"}, "notes_on_the_results": {"notes": ["In r²SCAN the crystal has no gap, so any laser would be in resonance.", "A separate calculation of its harmonic spectrum, by frozen waves, found no imaginary mode at its own wavevectors."]}, "run_times": {"this_property": ["r²SCAN finite-difference Γ-point phonons with their ground state (9 atoms, 1,029 k-points, spin-polarised): 5.0 min on 16 vCPUs (AMD EPYC)."]}}